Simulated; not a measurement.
{"what": "the Cl 2p, Ti 2p, Zr 3d and O 1s XPS lines at a defect", "defect": "Cl in place of O", "place": "1.6 Å from the electrode's outer plane at interface 2", "stack": "orthorhombic Hf₀.₅Zr₀.₅O₂ between TiN(111) electrodes with 5.6 more O per nm²", "series": ["XPS lines: Cl in place of O, in a stack of orthorhombic Hf₀.₅Zr₀.₅O₂ between TiN(111) electrodes with 5.6 more O per nm², by its depth", "XPS lines: Impurities in place of O at interface 2, in a stack of orthorhombic Hf₀.₅Zr₀.₅O₂ between TiN(111) electrodes with 5.6 more O per nm², by the element", "XPS lines: Cl in place of O at the interface, for orthorhombic Hf₀.₅Zr₀.₅O₂ between electrodes, by the electrode"], "model": "The clean cell has 374 atoms and an area of 160 Å², with sides of 15.2 and 10.5 Å. It repeats the electrode and the oxide with no vacuum, so it's a shorted capacitor with two interfaces, whose outer planes of metal are 18.1 Å apart. The electrode is 7 atomic planes of rock-salt TiN(111), ending in Ti. It's strained by +1.6% and +1.3% in the plane, to fit the oxide, which has r²SCAN's lattice. The oxide has 9 O atoms beyond its formula for each interface. Its interior is polarised across the layers, from interface 2 towards interface 1, and its planes of Hf and Zr alternate. From interface 1 to 2, its planes of 12 cations have 20, 24, 25, 24, 24, 24 and 21 O atoms before, between and after them. The oxide's first layer at interface 1 is polarised the other way, which makes a head-to-head wall about 5 Å in, with an extra O atom. The learned potential PET-MAD annealed its faces from 2200 K, with springs that kept the electrode whole and the layers from mixing. r²SCAN took the lowest of 3 such stacks, tried 14 local disturbances on it (none of the last round lowered it by over 0.06 eV), and relaxed its atoms and period. It is one model, and a real interface has many structures. The Zr atoms at the head-to-head wall can trap electrons, which then count in the charge state of a defect beside them.", "method": "XPS binding energies by ΔSCF in VASP 6.6.1, with plane waves to 420 eV and PAW potentials, in the meta-GGA r²SCAN, the meta-GGA LAK and the GGA PBEsol, each self-consistent. A binding energy is the total energy with one core electron taken from one atom, less the ground state's, with the atoms held. The valence electrons relax about the hole. The hole is spherical and has no spin, and the other core electrons are frozen, so there are no multiplets, spin–orbit splittings, satellites or widths. The structures were relaxed beforehand in our DFT code's r²SCAN. The runs have the one k-point (¼, ¼, 0), 0.2 eV of Gaussian smearing and no spin. The electron goes to the Fermi level, so the cell stays neutral. The hole's periodic images are removed by this study's own model of a Gaussian charge between grounded plates, with the oxide's calculated optical permittivity. The metal's electrons screen the hole, partly on its own atom, whose gain is counted in the bands within about 1 eV of the Fermi level. Holes are made only in the metal and within about 5.5 Å of it, since in so small a cell a further one and its images can pull the oxide's conduction band down to the Fermi level. The defect has the lowest form that a search found near its site, from starts that were built by rule or proposed by learned potentials. It's named as it was built, and its bonds show what it became. Only a few of the added and near atoms have a hole. Most near ones were picked for a bond to an added atom or for the largest change of their potential in our DFT code, so they aren't typical. The Fermi level sets its charge. Its own images are removed by that model too, with the static permittivity and a charge that is fitted to the far atoms' levels. The PAW files are Cl_GW, Hf_sv_GW, N, O, Ti_sv and Zr_sv. Where mixing didn't settle, a run went on by direct minimisation, and any error from FEXCP is that first try's.", "known_errors": "Against measurements, this study's HSE06 values (r²SCAN's at metals) were off on average by 0.32 eV (28.4%) in 55 shifts of atoms at interfaces or defects (with the right sign in 50 of the 51 of 0.3 eV or more), 0.33 eV (12.1%) in 16 shifts between layers (with the right sign in 16 of the 16 of 0.3 eV or more) and 0.42 eV (42% of a typical shift of 1 eV) in 38 lines counted from another element's or from a metal's Fermi level. Our marks are 25% with nine right signs in ten for each of the first two groups, and 0.5 eV for the third. By those, the first misses. Without GeO₂'s values, whose miss led us to change Ge's PAW file, the first group was 0.29 eV (26.6%) off, and the first misses. 49 more measured values have no calculated one. A measured peak's assignment to a bonding is itself often inferred, and some were measured on another shell, as Ga's and Ge's 3d. Of the shifts in the first two groups, O's 12 were 0.50 eV (32.1%) off. As a test of the frozen core, HSE06's shifts between gas molecules were set against all-electron ΔSCF in PySCF: Cl 2p was, on average over 2 shifts, 0.04 eV (4%) too large; Ti 2p was, in one shift, 0.29 eV (7%) too large; Zr 3d was, in one shift, 0.09 eV (4%) too large; O 1s was, on average over 15 shifts, 0.02 eV (1%) off. The oxide's binding energies include this model's interface dipole, and are probably too high: against 18 measurements, such stacks' barriers for electrons in our DFT code's HSE06 were 0.8 eV off on average (25%) with oxidised interfaces and 1.3 eV (42%) with stoichiometric ones, mostly too low. In r²SCAN, in two stacks on Ru, a 4 × 4 mesh of k-points lowered the metal's line by 0.12 to 0.13 eV, which can be most of a metal atom's shift, and six of the oxide's by up to 0.06 eV (6% of a shift of 1 eV). In four stacks, twice the area moved eight of the oxide's lines by −0.07 to +0.12 eV. It raised most those whose hole draws part of an electron into the oxide, as happens where the barrier is low. ", "notes": ["The oxide's first layer at interface 1 is polarised the other way, which makes a head-to-head wall about 5 Å in, with an extra O atom. The Zr atoms at the head-to-head wall can trap electrons, which then count in the charge state of a defect beside them.", "No value is given where the hole and its periodic images pull an empty level of the oxide down to the Fermi level, and so draw electrons from the metal, which sudden photoemission need not do. That is so in r²SCAN, LAK and PBEsol for Zr199 in the clean stack, Zr193 in the clean stack, Zr194 in the clean stack, O186 in the clean stack and O174 in the clean stack, and in r²SCAN for Zr339 in the clean stack, and in r²SCAN and LAK for Zr339 with the defect.", "A hole within 3.5 Å of the metal can take much of an electron from it. Its value is then that of this well-screened state, which lies up to about 1 eV under the poorly screened one, may hold only part of the line's intensity, and doesn't count in a mean line. That is so in LAK and PBEsol for Zr339 in the clean stack, and in PBEsol for Zr339 with the defect."], "conventions": "A shift is positive where the binding energy is higher, and counts from a layer's mean line in the clean stack: Ti 2p from that of the electrode and Zr 3d and O 1s from that of the orthorhombic Hf₀.₅Zr₀.₅O₂. A mean line is that of the layer's regular inner atoms, with their mean initial state and the mean screening of up to three of them. In the oxide they are those 3 to 5.5 Å from the metal, which screens them more than it would a thick film, and so unevenly that this zero is uncertain by a few tenths of an eV. A shift's initial-state part is that of the core's Kohn–Sham level in the ground state, and its final-state part is the rest, which comes from how the hole is screened. Each binding energy is calculated as a difference from the same line in a gas, and put on an absolute scale by the measured Cl 2p₃/₂ at 207.22 eV in HCl (as given in Jolly, Lawrence Berkeley Laboratory report LBL-2565, 1974, on an old scale that is probably about 0.2 eV low), Ti 2p₃/₂ at 465.4 eV in TiCl₄ (as given in Kahk, Faraday Discuss., 236, 364, 2022) and O 1s at 539.9 eV in H₂O (as given in Huang, J. Chem. Theory Comput., 20, 7990, 2024). A shift uses no measured value. Bader charges are our DFT code's, in r²SCAN, without the hole. Atoms keep their numbers in the clean stack. A depth counts from the plane that divides two layers, which an interface's own atoms can lie on either side of. Added atoms follow the last. A change is an atom's binding energy with the defect, less its own in the clean stack. Places in Å count from the defect's centre, with z across the layers.", "mean_lines_of_the_clean_stack": [{"line": "Ti 2p", "layer": "electrode", "inner_atoms": 40, "of_which_a_hole_counts_in_the_mean": 1, "shift_eV": "the zero", "Ti 2p₃/₂ binding energy from the Fermi level, eV": {"r²SCAN": 455.15, "LAK": 455.02, "PBEsol": 455.59}, "standard_deviation_of_their_initial_state_shifts_in_PBEsol_eV": 0.03}, {"line": "Zr 3d", "layer": "orthorhombic Hf₀.₅Zr₀.₅O₂", "inner_atoms": 12, "of_which_a_hole_counts_in_the_mean": 0, "shift_eV": "the zero", "standard_deviation_of_their_initial_state_shifts_in_PBEsol_eV": 0.15}, {"line": "O 1s", "layer": "orthorhombic Hf₀.₅Zr₀.₅O₂", "inner_atoms": 49, "of_which_a_hole_counts_in_the_mean": 1, "shift_eV": "the zero", "O 1s binding energy from the Fermi level, eV": {"r²SCAN": 531.78, "LAK": 531.75, "PBEsol": 531.77}, "standard_deviation_of_their_initial_state_shifts_in_PBEsol_eV": 0.37, "part of the line that is screening by the other layers, in the continuum model, eV": -0.31}], "the_same_atoms_in_the_clean_stack": [{"atom": "Ti11", "place": "in the electrode's outer plane at interface 2", "bonds_angstrom": {"N29": 2.07, "N33": 2.077, "N28": 2.086, "O369": 2.176, "O355": 2.178, "O351": 2.257}, "bader_charge": 1.81, "Ti 2p shift, eV": {"r²SCAN": -0.08, "LAK": -0.1, "PBEsol": -0.04}, "parts_of_PBEsol's_shift_eV": {"initial_state": 0.2, "final_state": -0.24}, "Ti 2p₃/₂ binding energy from the Fermi level, eV": {"r²SCAN": 455.07, "LAK": 454.92, "PBEsol": 455.55}}, {"atom": "Zr339", "place": "2.8 Å into the orthorhombic Hf₀.₅Zr₀.₅O₂ from the electrode's outer plane at interface 2", "bonds_angstrom": {"O325": 2.063, "O328": 2.116, "O351": 2.124, "O320": 2.127, "O356": 2.214, "O366": 2.315, "O316": 2.345}, "bader_charge": 2.66, "Zr 3d binding energy from the Fermi level, less that of gaseous ZrF₄ from the vacuum, eV": {"LAK": -8.84, "PBEsol": -8.82}}, {"atom": "O366", "place": "1.3 Å outside the electrode's outer plane at interface 2", "bonds_angstrom": {"Ti9": 2.161, "Ti5": 2.184, "Ti8": 2.197, "Zr339": 2.315, "Zr340": 2.354}, "bader_charge": -1.41, "O 1s shift, eV": {"r²SCAN": -0.42, "LAK": -0.4, "PBEsol": -0.36}, "parts_of_PBEsol's_shift_eV": {"initial_state": 0.18, "final_state": -0.54}, "O 1s binding energy from the Fermi level, eV": {"r²SCAN": 531.36, "LAK": 531.35, "PBEsol": 531.41}}], "with_the_defect": [{"place": "1.6 Å into the orthorhombic Hf₀.₅Zr₀.₅O₂ from the electrode's outer plane at interface 2", "new_bonds_angstrom": {"Ti8–Cl375": 2.56, "Ti11–Cl375": 2.43, "Ti12–Cl375": 2.52, "Zr338–Cl375": 3.1, "Zr339–Cl375": 2.53, "Zr342–Cl375": 2.95}, "atoms_with_a_hole": [{"atom": "Cl375", "which": "added", "place": "1.6 Å into the orthorhombic Hf₀.₅Zr₀.₅O₂ from the electrode's outer plane at interface 2", "bonds_angstrom": {"Ti11": 2.433, "Ti12": 2.523, "Zr339": 2.525, "Ti8": 2.56, "Zr342": 2.947, "Zr338": 3.104}, "bader_charge": -0.82, "Cl 2p₃/₂ binding energy from the Fermi level, eV": {"r²SCAN": 201.3, "LAK": 201.42, "PBEsol": 201.12}, "its_gain_of_electrons_with_the_hole_in_r²SCAN": 0.05}, {"atom": "Ti11", "which": "bonded to the added Cl", "place": "in the electrode's outer plane at interface 2", "bonds_angstrom": {"N28": 1.982, "N33": 2.087, "N29": 2.088, "O369": 2.175, "O355": 2.178, "Cl375": 2.433}, "bader_charge": 1.69, "Ti 2p shift, eV": {"r²SCAN": -0.49, "LAK": -0.52, "PBEsol": -0.42}, "parts_of_PBEsol's_shift_eV": {"initial_state": -0.29, "final_state": -0.13}, "Ti 2p₃/₂ binding energy from the Fermi level, eV": {"r²SCAN": 454.66, "LAK": 454.5, "PBEsol": 455.17}, "change_eV": {"r²SCAN": -0.41, "LAK": -0.42, "PBEsol": -0.38}, "parts_of_PBEsol's_change_eV": {"initial_state": -0.49, "final_state": 0.11}}, {"atom": "Zr339", "which": "bonded to the added Cl", "place": "2.9 Å into the orthorhombic Hf₀.₅Zr₀.₅O₂ from the electrode's outer plane at interface 2", "bonds_angstrom": {"O328": 2.001, "O320": 2.077, "O325": 2.096, "O356": 2.15, "O366": 2.179, "Cl375": 2.525, "O316": 2.576}, "bader_charge": 2.59, "Zr 3d binding energy from the Fermi level, less that of gaseous ZrF₄ from the vacuum, eV": {"PBEsol": -9.03}, "change_eV": {"PBEsol": -0.21}, "parts_of_PBEsol's_change_eV": {"initial_state": 0.02, "final_state": -0.23}}, {"atom": "O366", "which": "3.3 Å from the defect's centre", "place": "1.4 Å outside the electrode's outer plane at interface 2", "bonds_angstrom": {"Ti5": 2.175, "Zr339": 2.179, "Ti9": 2.192, "Ti8": 2.271, "Zr340": 2.43}, "bader_charge": -1.41, "O 1s shift, eV": {"r²SCAN": -0.17, "LAK": -0.16, "PBEsol": -0.13}, "parts_of_PBEsol's_shift_eV": {"initial_state": 0.42, "final_state": -0.55}, "O 1s binding energy from the Fermi level, eV": {"r²SCAN": 531.61, "LAK": 531.59, "PBEsol": 531.65}, "change_eV": {"r²SCAN": 0.26, "LAK": 0.25, "PBEsol": 0.24}, "parts_of_PBEsol's_change_eV": {"initial_state": 0.24, "final_state": 0.0}}], "near_atoms_angstrom": {"Cl375": [0.0, 0.0, 0.0], "Ti11": [-0.01, -1.75, 1.69], "Ti12": [1.6, 1.03, 1.65], "Zr339": [-0.14, 2.15, -1.32], "Ti8": [-1.62, 1.13, 1.63], "O316": [1.04, 0.24, -2.57], "O325": [-1.65, 0.93, -2.11], "O355": [1.43, -2.49, 0.24], "O369": [-1.49, -2.51, 0.3], "Zr342": [2.45, -0.81, -1.42], "O368": [2.93, -0.06, 0.39], "O326": [-1.04, -1.74, -2.18], "O373": [-3.02, 0.1, 0.38], "Zr338": [-2.65, -0.81, -1.4], "N29": [-1.52, -0.71, 2.69], "N33": [1.49, -0.73, 2.72], "O366": [-1.53, 2.89, 0.19]}, "PBEsol's initial-state changes of the near atoms' lines, with no hole, eV": {"Ti11 2p": -0.49, "Ti12 2p": -0.29, "Zr339 3d": 0.02, "Ti8 2p": -0.28, "O316 1s": -0.07, "O325 1s": 0.05, "O355 1s": -0.07, "O369 1s": -0.02, "Zr342 3d": 0.02, "O368 1s": 0.03, "O326 1s": 0.06, "O373 1s": 0.1, "Zr338 3d": 0.09, "N29 1s": -0.01, "N33 1s": 0.02, "O366 1s": 0.24}}], "agreement_of_the_functionals_on_the_changes": {"margin": 0.1, "all methods": {"on_each_atom's_sign": {"agree": 2, "disagree": 0}, "on_each_pair's_order": {"agree": 1, "disagree": 0}}, "r²SCAN against PBEsol": {"on_each_atom's_sign": {"agree": 2, "disagree": 0}, "on_each_pair's_order": {"agree": 1, "disagree": 0}, "mean_difference": -0.005, "mean_absolute_difference_as_percent_of_the_mean_size": 8.1, "mean_absolute_difference_in_changes_between_atoms_as_percent_of_their_mean_size": 8.1}, "LAK against PBEsol": {"on_each_atom's_sign": {"agree": 2, "disagree": 0}, "on_each_pair's_order": {"agree": 1, "disagree": 0}, "mean_difference": -0.015, "mean_absolute_difference_as_percent_of_the_mean_size": 8.1, "mean_absolute_difference_in_changes_between_atoms_as_percent_of_their_mean_size": 8.1}}, "median minutes for one hole on 32 CPUs, with each functional starting from the last one's orbitals": {"PBEsol": 27.6, "r²SCAN": 26.6, "LAK": 24.5}, "run_times": ["single points of the ground state in VASP, in PBEsol, then r²SCAN, then LAK, 2 runs (374 atoms): 4,543 to 4,701 s each on 32 vCPUs (AMD EPYC).", "single points with a core hole in VASP, in PBEsol, then r²SCAN, then LAK, 14 runs (374 atoms): 2,725 to 10,112 s each on 32 vCPUs (AMD EPYC, Intel Xeon)."]}